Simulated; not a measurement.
{"formula": "FeHC5O4", "space_group": "C2/m", "property": "Bader charges", "method": {"name": "r²SCAN, with Bader's analysis of the density", "program": "our DFT code", "known_error": "In our tests on over 100 crystals, our DFT code's and VASP's mean charges of an element differed by 0.01 e in the median, and by about 0.3 e at most, in perchlorates, where our DFT code's match a calculation with all the electrons."}, "notes": ["Sites are numbered by element in the order of the structure's list, and are given only where an element's atoms differ by 0.05 e or more.", "A Bader charge is not an oxidation state: in a salt it's usually smaller, and in an alloy it also counts how the atoms share the space.", "Our own script averages the atoms' charges, and gives any maximum of the density on a bond between two like atoms of a non-metal or metalloid to those atoms.", "Electrons between the atoms, as in an electride, count as an atom's unless the density has a maximum there.", "The remaining notes are on the crystal's structure and ground state.", "Without a U, r²SCAN can turn an insulating oxide or halide with moments into a metal.", "r²SCAN can give a metal moments that are too large, or that the real one lacks, and can choose the wrong order."], "caution": "The crystal's structure or ground state is in some doubt; see the notes after the results.", "structure": {"cell": {"a": 6.183, "b": 17.401, "c": 4.611, "beta": 116.25}, "sites": [["Fe", "4g", 0, 0.2092, 0], ["H", "4i", 0.1908, 0, 0.4371], ["C", "4i", 0.3288, 0, 0.6844], ["C", "8j", 0.0893, 0.4297, 0.1618], ["C", "8j", 0.2122, 0.3603, 0.3504], ["O", "8j", 0.201, 0.135, 0.347], ["O", "8j", 0.2384, 0.3004, 0.2065]], "relaxed_in": "r²SCAN", "starting_structure": "a measured one from the Crystallography Open Database"}, "values": {"mean_charges_e": {"Fe": 1.61, "H": 0.11, "C": 0.68, "O": -1.27}, "charges_of_unlike_sites_e": {"C1": 0.0, "C2": 0.01, "C3": 1.68, "O1": -1.25, "O2": -1.3}, "mean_basin_volumes_Å3": {"Fe": 9.5, "H": 5.8, "C": 7.8, "O": 13.8}}, "ground_state": {"method": "r²SCAN", "program": "our DFT code", "energy_above_hull_meV_per_atom": 166, "magnetic_order": "ferromagnetic", "kind_of_order_is_decided_in_this_method": false}, "notes_on_the_results": {"notes": ["The remaining notes are on the crystal's structure and ground state.", "A distortion to a lower symmetry strains the crystal by up to 0.2% and shifts atoms by up to 0.05 Å, which is averaged out in the structure that is given."]}, "run_times": {"this_property": ["Our DFT code, r²SCAN single point with Bader charges (44 atoms, 220 k-points, spin-polarised): 5.0 min on 16 vCPUs (AMD EPYC)."]}}